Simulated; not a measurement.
{"title": "Selective deposition: MoCl₅ [molybdenum pentachloride] on a layer of the inhibitor SiMe₃(NMe₂) [(dimethylamino)trimethylsilane] on Mo(110), with half a layer of O in threefold hollows (2×1)", "layer": {"each_molecule_binds_by": "SiMe₃(NMe₂) → SiC₃H₉* + C₂H₆N*", "molecules_in_the_full_cell": 2, "molecules_per_nm2": 1.1, "note": "The layer is taken as given here, whether or not it would form and last at a process's temperature."}, "notation": "A star marks what is bound to the surface, and an inhibitor's group is written as its formula in square brackets.", "series": [{"series": "Selective deposition: MoCl₅ [molybdenum pentachloride] on a layer of SiMe₃(NMe₂) [(dimethylamino)trimethylsilane] on each surface", "what_changes": "the surface"}, {"series": "Selective deposition: each precursor on a layer of SiMe₃(NMe₂) [(dimethylamino)trimethylsilane] on Mo(110), with half a layer of O in threefold hollows (2×1)", "what_changes": "the precursor"}, {"series": "Selective deposition: MoCl₅ [molybdenum pentachloride] on a layer of each inhibitor on Mo(110), with half a layer of O in threefold hollows (2×1)", "what_changes": "the inhibitor"}], "method": {"slab": "The slab was cut from the bulk crystal, with 4 atomic layers. The lowest 2 are held at the bulk's places. Its pattern was then repeated in a wider cell. Learned potentials proposed the layer's packing. For this record DFT relaxed all but the 52 held atoms of the slab's 161 (Mo₁₀₄Si₂C₁₀H₃₀N₂O₁₃), in a periodic cell of 13.70 by 14.32 Å at 112° (1.82 nm²) that is 25 Å high. Those atoms and that height are the full layer's.", "dft": "Plane-wave PAW DFT, with a cutoff of 540 eV (around which the plane waves fade out), a 2×2 mesh of k-points shifted from Γ by 0.5 and 0.5 of a step, Gaussian smearing of 0.2 eV and a dipole correction. Each gas is one molecule in a box, at the same cutoff. Structures were converged on r²SCAN+rVV10's own forces, to 0.05 eV/Å, or at worst 0.1, unless a doubt says otherwise, by our optimiser, in which a learned potential only chooses the next point. Each energy is then a single point with a search for lower electronic states, magnetic ones included. The values in optB88-vdW and rev-vdW-DF2 are such single points on r²SCAN+rVV10's structures, and not those methods' own minima or saddles.", "search": "The structures were proposed by the potential PET-MAD (PET-MAD-S 1.6, learned from r²SCAN without spin), with D3(BJ) added. For binding, the whole precursor was dropped on the layer from up to 32 starts, and the lowest were briefly annealed with the layer. A reaction's own start counts as bound too, unless the potential's way in to it has a hump that would hinder it. A lower start behind such a hump is noted, or listed as a reaction if it binds by over 1.8 eV. Each search's energies count from the lowest, in DFT, of a few forms of the layer alone, among them any lower one that it had itself made. These reactions were searched, unless a note says otherwise: the sort that is fastest on the clean face and up to two others, at the roomiest places that the layer leaves, and the likeliest of a few sorts of attack on the inhibitor. For each, the precursor was lowered into the layer from up to 32 starts, held with its bonds half made, and annealed. The lowest structures were climbed to saddles, or scanned along those bonds. Where the top was low, the precursor was also drawn back out by stages, to look for a higher point on its way in. DFT then converged the best path's top and its products, but didn't follow the path between them. A saddle has a negative curvature in DFT along the reacting bonds, and may have soft unstable motions besides. Where none was reached, the top is a structure that springs held, without the springs' energy, which can lie above or below the true saddle. Where the way in has a top too, the values are for the one whose free energy at 500 K is estimated to be higher, and each rate takes whichever is higher by its own method and temperature. A second learned potential also annealed some of the best structures, and its structure is used where DFT found that clearly lower. A lower pose or path, or another reaction altogether, may exist.", "states": "All of these are r²SCAN+rVV10's, unless a key names another method. An atom's number is its place in the cell, and a bonded neighbour is any atom within about 1.3 times the sum of the covalent radii, which at a saddle can be a mere contact. Energies count from the surface before the step, with any arriving gas far away. Atoms' moments are Hirshfeld's. The dipole is the whole cell's, and is positive where its positive end is on top. The room above a site is the mean distance to the inhibitors' nearest heavy atom from points 1.5, 3 and 4.5 Å above it, each counted up to 6 Å. Positions are those of the precursor and the atoms that hold it, with the vacuum along +z.", "rates": "Rates are by transition-state theory, from each named method's energies on r²SCAN+rVV10's structures, with a value for each temperature. The spread is the range of the methods' logarithms. rev-vdW-DF2 and optB88-vdW are close kin, so their agreement shows little. Gases are ideal, with their translation, rigid rotation, symmetry number and spin. Vibrations from the clean face are r²SCAN+rVV10's harmonic ones for the same sort of state without the inhibitor, so they leave out any entropy that crowding takes. Estimated vibrations come from a rule of ours, which turns a gas's rigid motions into soft vibrations and is fitted to calculated ones, so their prefactors are only typical ones. On 919 calculated states, most of them outside that fit, it misses the free energy's thermal part by 12% on average (about 13-fold in a rate at 280 °C), and by far more with bulky ligands, so it's shifted to match a like calculated state where there is one. Every site is taken to cover 0.2 nm², to match the calculated one, to ignore its neighbours and to trap each molecule that strikes it while it's empty. Desorption follows from that by detailed balance. “At once” marks a constant over kT/h, about 10¹³ s⁻¹, where this theory fails and no spread is given. A reaction's rate is how fast an unreacted site is converted for good, if that were its only reaction. A product can fall back until its by-product leaves, or until a further step uses it up, which is assumed to take a second. Only the time that a site spends unreacted is counted, so a rate can exceed that step's. A reaction with no barrier, whose product lies below the bound molecule, is taken straight from the gas, with no wait as that molecule, so its rate is an upper limit. The rate includes the wait for a molecule, so it can't exceed the collisions, and methods that all reach that limit may still differ on the barrier. Tunnelling, other conformers and a weakly bound molecule's free gliding are left out, so the spread isn't the whole error. These are single steps on an ideal face, and not rates of growth."}, "known_errors": ["This method's transition states missed our check against measurements: r²SCAN+rVV10 put 18 of 19, mostly of small molecules on silicon and metals, lower against the gas than experiments do, and was off by 0.38 eV on average (76% of their mean size, or 3.7 decades in a rate at 250 °C), and rev-vdW-DF2 by 0.30 eV (59%). A second check judged r²SCAN+rVV10's mean errors by pass marks that we fixed beforehand. Its measurements are mostly of small molecules, and its desorptions mostly of weakly bound ones, near 200 K. The 55 free-energy barriers to desorption from metals were 22% off, mostly too high, which passes, but is no better than guessing one value for all (rev-vdW-DF2 was 30% off, mostly too low, and misses). Without Au and Ag r²SCAN+rVV10's error is 32%, which would miss. The 31 on bare oxides and graphite were 18% off, which passes (rev-vdW-DF2 was 29% off, and misses). The 20 prefactors of desorption were 1.5 decades off, mostly too high, which only just passes, but is no better than guessing one value for all. The 16 free-energy barriers to a first reaction on metals were 26% off, mostly too low, which misses (rev-vdW-DF2 was 26% off, mostly too low, and misses). The 14 free-energy barriers to a layer's decomposition on metals were 51% off, mostly too high, which misses, and is no better than guessing one value for all (rev-vdW-DF2 was 50% off, and misses). The worst was four times too high, in a perfect layer that left its fragments no free site, and 3 more layers gave no value. The 10 chances that a precursor reacts at a collision were 4.2 decades off, too high in 8, which misses, and is no better than guessing one value for all (rev-vdW-DF2 was 4.0 decades off, too high in 8, and misses). About half of those references are our estimates from the dose that saturates a face, whereas the calculation is for its best site. The 12 chances that H₂ or CH₄ reacts at a collision with a metal were 1.6 decades off, too high in 12, which passes (rev-vdW-DF2 was 1.0 decades off, too high in 10, and passes). The 43 full layers' densities were 27% off, which misses. On metals the outcome was right for 42 of 43 molecules that react on heating, and 18 of 27 that leave whole, which misses. Another 5 of its slowest cases hadn't ended. No rate was checked for a precursor of Mo, Ru or Hf, on a native oxide, or for any precursor on a layer.", "The layer is one packing in a small periodic cell, on an ideal slab, and a missing molecule repeats in every cell. A real layer has a range of gaps, and boundaries and dirt, and can spread aside to make room. A co-reactant can also change it, as by hydrolysing a silane's remaining ligands. So these numbers don't say whether a real film grows. No barrier in a layer has been checked against a measurement.", "Forty cases on layers were searched again, from another seed and with twice the effort. In r²SCAN+rVV10, 76 bound states moved by 0.06 eV on average (5% of the binding), and three were lower by 0.2 to 0.9 eV. 126 reactions' tops moved by 0.15 eV (13% of their mean distance from the gas's level): 12 were lower by 0.2 to 1.3 eV, and 14 higher by 0.2 to 1.0. So the fastest rate at 250 °C moved over a hundredfold on 17 of 75 faces. Both searches share their potentials and their rules for sites, and can miss the same path.", "Outside the rates, energies are electronic ones, extrapolated to no smearing, with no zero-point, thermal or entropy terms and no spin–orbit coupling. They hold for this slab and coverage, and the slab's size wasn't varied for this case.", "These are calculated steps on ideal slabs, and no forecast of whether or where a film grows, even where the methods agree. A rule that we built on such steps called 22 of 50 published cases of selective deposition rightly (44%), where always saying “no selectivity” gets 25."], "doubts": ["The pattern of O is borrowed from W(110)."], "on_the_full_layer": {"the_layer_alone": {"room_above_the_roomiest_site_Å": 3.6, "work_function_eV": 3.79, "dipole_e_Å": 0.98}, "binding": {"value": {"quantity": "adsorption energy of the whole precursor, which is negative where it binds", "eV": {"r²SCAN+rVV10": -3.04, "optB88-vdW": -2.52, "rev-vdW-DF2": -2.32}, "agreement": "The slab's 3 methods with dispersion agree on the sign, and span 0.72 eV, or 24% of r²SCAN+rVV10's value."}, "held_by": "bonding of its Cl to the face's Mo, bonding of its Mo to the face's O and bonding of its Mo to the face's Mo", "shortest_distances_Å": {"its Mo to the face's O": 2.22, "its Cl to the face's Mo": 2.49}, "height_of_its_Mo_above_the_undisturbed_layer's_highest_heavy_atom_Å": -0.6, "bader_charge_of_the_bound_molecule_e": -1.12}, "reactions": [{"sort": "scission of its Mo–Cl bond", "equation": "MoCl₅ → MoCl₄* + Cl*, where the product has changes beyond this equation (1 more Cl parted from the Mo)", "outcome": "The learned potential found no barrier to the change of bonds, and DFT didn't test that.", "doubts": ["Some of these results are doubtful; see the notes after them."], "values": [{"quantity": "reaction energy with all the products on the surface, from the layer and the gas apart", "eV": {"r²SCAN+rVV10": -3.61, "optB88-vdW": -2.92, "rev-vdW-DF2": -2.99}, "agreement": "The slab's 3 methods with dispersion agree on the sign, and span 0.69 eV, or 19% of r²SCAN+rVV10's value."}], "states": [{"state": "the products on the surface", "energy_eV": -3.61, "lengths_Å": {"Mo162–Cl163": 4.69, "Mo162–O105": 3.36, "Cl163–Mo79": 2.45}, "height_of_its_Mo_above_the_undisturbed_layer's_highest_heavy_atom_Å": -1.6, "bonded_neighbours_Å": {"Mo79": "O105 2.05, Cl163 2.45, 10 Mo at 2.60 to 3.19", "O105": "Mo92 1.99, Mo93 2.03, Mo79 2.05", "Mo162": "O106 2.14, Cl167 2.33, Cl165 2.35, Cl166 2.41, Mo93 2.72, Mo81 2.92, Mo95 2.93, Mo89 3.37", "Cl163": "Mo79 2.45, Mo101 2.55, Mo80 2.70"}, "bader_charges_e": {"Mo79": 0.55, "O105": -1.08, "Mo162": 1.26, "Cl163": -0.56}, "moments_muB": {"cell": 1.5, "Mo79": -0.02, "O105": 0.0, "Mo162": 1.4, "Cl163": 0.0}, "work_function_eV": 4.49, "dipole_e_Å": 0.27}], "positions_Å": {"the products on the surface": "Mo79 -1.40 6.13 12.65; Mo80 1.25 5.15 12.68; Mo81 0.14 -0.02 12.72; Mo82 3.76 4.11 12.56; Mo83 2.63 -0.97 12.76; Mo92 -3.37 4.02 12.79; Mo93 -0.79 3.09 12.68; Mo95 1.79 2.09 12.69; Mo97 4.34 1.06 12.75; Mo101 0.38 8.21 12.77; O105 -1.74 4.49 13.82; Mo162 -0.03 1.84 14.97; Cl163 -0.01 6.52 14.63; Cl164 3.42 2.70 14.56; Cl165 -1.11 0.35 16.44; Cl166 1.53 0.00 14.94; Cl167 -0.30 3.51 16.58"}, "notes_on_the_results": {"doubts": ["The search moved inhibitors by up to 3.4 Å across the face, and the energies include that. No barrier to those moves was calculated, so the layer may block more than this shows.", "Bonds that the equation doesn't show have changed in the products on the surface (Mo162–Cl164 parted), and its energy includes that."]}}], "not_searched": ["No further reaction was searched, since in the learned potential the precursor reacts freely with the face itself."], "rates": {"celsius": [250, 400, 550], "gas_pressure_Pa": 10, "log10_collisions_with_a_site_per_second": [4.1, 4.1, 4.0], "the_whole_molecule": {"vibrations": "estimated", "entropy_of_adsorption_J_per_mol_K_at_400_C_and_1_bar": -188, "desorption": {"log10_prefactor_per_second_at_400_C": 17.7, "arrhenius_activation_energy_eV_at_400_C": {"r²SCAN+rVV10": 2.89, "rev-vdW-DF2": 2.17, "optB88-vdW": 2.38}, "log10_rate_constant_per_second": {"r²SCAN+rVV10": [-10.2, -4.0, 0.0], "rev-vdW-DF2": [-3.3, 1.4, 4.4], "optB88-vdW": [-5.3, -0.1, 3.1], "spread": [6.9, 5.4, 4.4]}}, "log10_share_of_sites_taken_if_it_did_not_react": {"r²SCAN+rVV10": [0.0, 0.0, 0.0], "rev-vdW-DF2": [0.0, 0.0, -0.5], "optB88-vdW": [0.0, 0.0, 0.0], "spread": [0.0, 0.0, 0.5]}}, "reactions": [{"equation": "MoCl₅ → MoCl₄* + Cl*, where the product has changes beyond this equation (1 more Cl parted from the Mo)", "note": "No barrier was found on the path to its product, so its rate is an upper limit.", "vibrations": "from the clean face and estimated", "log10_chance_that_a_colliding_molecule_reacts_before_it_leaves": {"r²SCAN+rVV10": [0.0, 0.0, 0.0], "rev-vdW-DF2": [0.0, 0.0, -0.5], "optB88-vdW": [0.0, 0.0, -0.7], "spread": [0.0, 0.0, 0.7]}, "log10_rate_per_site_per_second": {"r²SCAN+rVV10": [4.1, 4.1, 4.0], "rev-vdW-DF2": [4.1, 4.1, 3.6], "optB88-vdW": [4.1, 4.1, 3.3], "spread": [0.0, 0.0, 0.7]}}]}}, "on_the_layer_with_one_molecule_missing": {"the_layer_alone": {"room_above_the_roomiest_site_Å": 5.9, "work_function_eV": 4.34, "dipole_e_Å": 0.42}, "binding": {"value": {"quantity": "adsorption energy of the whole precursor, which is negative where it binds", "eV": {"r²SCAN+rVV10": -3.0, "optB88-vdW": -2.43, "rev-vdW-DF2": -2.29}, "agreement": "The slab's 3 methods with dispersion agree on the sign, and span 0.71 eV, or 24% of r²SCAN+rVV10's value."}, "held_by": "bonding of its Cl to the face's Mo, bonding of its Mo to the face's O and bonding of its Mo to the face's Mo", "shortest_distances_Å": {"its Mo to the face's O": 2.21, "its Cl to the face's Mo": 2.49}, "height_of_its_Mo_above_the_undisturbed_layer's_highest_heavy_atom_Å": -0.6, "bader_charge_of_the_bound_molecule_e": -0.95}, "reactions": [{"sort": "scission of its Mo–Cl bond", "equation": "MoCl₅ → MoCl₄* + Cl*, where the product has changes beyond this equation (1 more Cl parted from the Mo)", "outcome": "The learned potential found no barrier to the change of bonds, and DFT didn't test that.", "doubts": ["Some of these results are doubtful; see the notes after them."], "values": [{"quantity": "reaction energy with all the products on the surface, from the layer and the gas apart", "eV": {"r²SCAN+rVV10": -4.59, "optB88-vdW": -3.85, "rev-vdW-DF2": -3.83}, "agreement": "The slab's 3 methods with dispersion agree on the sign, and span 0.76 eV, or 17% of r²SCAN+rVV10's value."}], "states": [{"state": "the products on the surface", "energy_eV": -4.59, "lengths_Å": {"Mo140–Cl142": 4.42, "Mo140–Mo84": 5.55, "Cl142–Mo87": 4.81}, "height_of_its_Mo_above_the_undisturbed_layer's_highest_heavy_atom_Å": -1.3, "bonded_neighbours_Å": {"Mo84": "O110 2.03, 10 Mo at 2.61 to 3.21, Cl142 2.64", "Mo87": "O113 2.03, 10 Mo at 2.59 to 3.20", "Mo140": "O106 2.10, O108 2.15, Cl141 2.30, Cl144 2.32, Cl143 2.57, Mo95 2.63", "Cl142": "Mo82 2.46, Mo104 2.59, Mo84 2.64"}, "bader_charges_e": {"Mo84": 0.5, "Mo87": 0.38, "Mo140": 1.68, "Cl142": -0.54}, "moments_muB": {"cell": 2.06, "Mo84": 0.0, "Mo87": 0.0, "Mo140": 1.74, "Cl142": 0.0}, "work_function_eV": 4.91, "dipole_e_Å": -0.15}], "positions_Å": {"the products on the surface": "Mo82 3.68 4.05 12.69; Mo83 2.56 -1.03 12.70; Mo84 6.27 3.11 12.68; Mo86 5.23 -1.99 12.68; Mo87 8.80 2.09 12.63; Mo89 11.28 1.07 12.72; Mo93 12.96 3.07 12.70; Mo95 1.77 2.03 12.59; Mo97 4.32 1.03 12.75; Mo104 5.41 6.11 12.70; O106 0.89 3.57 13.85; O108 3.19 2.36 14.00; Mo140 1.44 2.06 15.20; Cl141 1.68 0.27 16.61; Cl142 5.12 4.44 14.65; Cl143 -1.09 1.61 14.98; Cl144 1.98 3.84 16.58; Cl145 4.13 -0.70 14.61"}, "notes_on_the_results": {"doubts": ["Bonds that the equation doesn't show have changed in the products on the surface (Mo140–Cl145 parted), and its energy includes that."]}}, {"sort": "the reaction of a pose as DFT relaxed it", "equation": "MoCl₅ → its products* (Mo–Cl parted)", "outcome": "A pose that the learned potential had reached from the gas, with springs keeping the precursor whole, reacted as DFT relaxed it. No barrier before that pose was searched for.", "values": [{"quantity": "reaction energy with all the products on the surface, from the layer and the gas apart", "eV": {"r²SCAN+rVV10": -4.02, "optB88-vdW": -3.41, "rev-vdW-DF2": -3.38}, "agreement": "The slab's 3 methods with dispersion agree on the sign, and span 0.64 eV, or 16% of r²SCAN+rVV10's value."}], "states": [{"state": "the products on the surface", "energy_eV": -4.02, "height_of_its_Mo_above_the_undisturbed_layer's_highest_heavy_atom_Å": -1.2, "bonded_neighbours_Å": {"Mo140": "O115 2.07, O113 2.12, Cl145 2.32, Cl141 2.33, Cl142 2.48, Cl144 2.66, Mo89 2.96, Mo87 3.24, Mo102 3.25"}, "bader_charges_e": {"Mo140": 1.79}, "moments_muB": {"cell": 1.85, "Mo140": 1.6}, "work_function_eV": 5.0, "dipole_e_Å": -0.25}]}], "not_searched": ["No further reaction was searched, since in the learned potential the precursor reacts freely with the face itself."], "rates": {"celsius": [250, 400, 550], "gas_pressure_Pa": 10, "log10_collisions_with_a_site_per_second": [4.1, 4.1, 4.0], "the_whole_molecule": {"vibrations": "estimated", "entropy_of_adsorption_J_per_mol_K_at_400_C_and_1_bar": -188, "desorption": {"log10_prefactor_per_second_at_400_C": 17.7, "arrhenius_activation_energy_eV_at_400_C": {"r²SCAN+rVV10": 2.86, "rev-vdW-DF2": 2.15, "optB88-vdW": 2.29}, "log10_rate_constant_per_second": {"r²SCAN+rVV10": [-9.9, -3.7, 0.2], "rev-vdW-DF2": [-3.1, 1.6, 4.5], "optB88-vdW": [-4.4, 0.5, 3.7], "spread": [6.8, 5.3, 4.3]}}, "log10_share_of_sites_taken_if_it_did_not_react": {"r²SCAN+rVV10": [0.0, 0.0, 0.0], "rev-vdW-DF2": [0.0, 0.0, -0.6], "optB88-vdW": [0.0, 0.0, -0.1], "spread": [0.0, 0.0, 0.6]}}, "reactions": [{"equation": "MoCl₅ → MoCl₄* + Cl*, where the product has changes beyond this equation (1 more Cl parted from the Mo)", "note": "No barrier was found on the path to its product, so its rate is an upper limit.", "vibrations": "from the clean face and estimated", "log10_chance_that_a_colliding_molecule_reacts_before_it_leaves": {"r²SCAN+rVV10": [0.0, 0.0, 0.0], "rev-vdW-DF2": [0.0, 0.0, 0.0], "optB88-vdW": [0.0, 0.0, 0.0], "spread": [0.0, 0.0, 0.0]}, "log10_rate_per_site_per_second_if_it_were_the_only_reaction": {"r²SCAN+rVV10": [4.1, 4.1, 4.0], "rev-vdW-DF2": [4.1, 4.1, 4.0], "optB88-vdW": [4.1, 4.1, 4.0], "spread": [0.0, 0.0, 0.0]}}, {"equation": "MoCl₅ → its products* (Mo–Cl parted)", "note": "No barrier was found on the path to its product, so its rate is an upper limit.", "vibrations": "estimated", "log10_rate_per_site_per_second_if_it_were_the_only_reaction": {"r²SCAN+rVV10": [4.1, 4.1, 4.0], "rev-vdW-DF2": [4.1, 4.1, 4.0], "optB88-vdW": [4.1, 4.1, 4.0], "spread": [0.0, 0.0, 0.0]}}]}}, "run_times": ["annealing of the layer with the learned potential PET-MAD and D3(BJ), 2 runs (139 to 161 atoms): 350 to 442 s each on 16 vCPUs (AMD EPYC, Intel Xeon).", "search for the precursor's poses on the layer with the learned potential PET-MAD and D3(BJ), 2 runs (145 to 167 atoms): 772 to 790 s each on 16 vCPUs (AMD EPYC).", "search for the precursor's reaction in the layer with the learned potential PET-MAD and D3(BJ), 2 runs (145 to 167 atoms): 2,252 to 2,626 s each on 16 vCPUs (AMD EPYC).", "r²SCAN+rVV10 relaxation of a molecule in the DFT code, with the learned potential PET-MAD choosing the steps (6 atoms): 104 s on 8 vCPUs (AMD EPYC).", "r²SCAN+rVV10 single point of a molecule in the DFT code, with a search for lower electronic states (6 atoms): 59 s on 8 vCPUs (AMD EPYC).", "r²SCAN+rVV10 relaxation, with the learned potential PET-MAD choosing the steps, 7 runs (145 to 167 atoms): 513 to 1,967 s each on 32 vCPUs (AMD EPYC, Intel Xeon).", "anneals by molecular dynamics, and relaxations with a learned potential, and not DFT, 2 runs (145 to 167 atoms): 119 to 167 s each on one shared H100.", "r²SCAN+rVV10 single point, with a search for lower electronic states, 5 runs (145 to 167 atoms): 315 to 1,463 s each on 32 vCPUs (AMD EPYC, Intel Xeon).", "r²SCAN+rVV10 relaxation, with the learned potential PET-MAD choosing the steps, 3 runs (139 to 161 atoms): 194 to 573 s each on 16 vCPUs (Intel Xeon).", "r²SCAN+rVV10 single point, with a search for lower electronic states, 2 runs (139 to 161 atoms): 1,093 to 3,791 s each on 16 vCPUs (AMD EPYC, Intel Xeon).", "rev-vdW-DF2 single point, with a search for lower electronic states, 2 runs (139 to 161 atoms): 463 to 634 s each on 16 vCPUs (AMD EPYC, Intel Xeon).", "optB88-vdW single point, with a search for lower electronic states, 2 runs (139 to 161 atoms): 604 to 687 s each on 16 vCPUs (Intel Xeon).", "rev-vdW-DF2 single point of a molecule in the DFT code, with a search for lower electronic states (6 atoms): 35 s on 8 vCPUs (AMD EPYC).", "optB88-vdW single point of a molecule in the DFT code, with a search for lower electronic states (6 atoms): 36 s on 8 vCPUs (AMD EPYC).", "rev-vdW-DF2 single point, with a search for lower electronic states, 5 runs (145 to 167 atoms): 208 to 509 s each on 32 vCPUs (AMD EPYC, Intel Xeon).", "optB88-vdW single point, with a search for lower electronic states, 5 runs (145 to 167 atoms): 174 to 322 s each on 32 vCPUs (AMD EPYC, Intel Xeon)."]}